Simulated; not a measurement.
{"formula": "SrPt2In7", "space_group": "I4/mmm", "property": "relaxed structure and formation energy", "method": {"name": "r²SCAN", "program": "our DFT code", "known_error": "On alloys and other crystals with few anions or none in our tests, it missed measured formation enthalpies by 0.05 eV per atom and volumes by 1.5% on average. Its competing phases and elements may have used any of our builds. Put on one zero, their energies agreed within 0.13 meV per atom in nine of ten, but about one magnetic run in fifty ended in another state."}, "notes": ["A learned potential took the relaxation's first steps, and DFT finished it. No distortion of lower symmetry was looked for, except any that an order of spins or orbitals brings, so the crystal may be unstable against one.", "The values with spin–orbit coupling rest on a further run, with no atom moved. All the others leave it out. In our tests on six compounds, our DFT code and VASP differed by 0.01 eV per atom on average in the coupling's effect on the formation energy.", "The hull is built from a list of measured and predicted phases of these elements, in the same method. Most of those were relaxed by a learned potential and then loosely by DFT, which in a few left the potential's cell as it was.", "In our tests the cohesive energies of 22 transition metals missed by 0.4 eV per atom on average, and a compound carries its elements' errors in proportion.", "The states at the Fermi level are averaged over about 0.1 eV.", "A label such as In1 counts that element's sites, in the structure's order.", "The formation energy is relative to fcc Sr (ferromagnetic in r²SCAN, unlike the real metal; the moments lower that metal by about 8 meV per Sr atom), fcc Pt and tetragonal In.", "Our list of phases has no other structure of this formula, so none was compared."], "structure": {"cell": {"a": 4.599, "c": 23.272}, "sites": [["Sr", "2a", 0, 0, 0], ["Pt", "4e", 0, 0, 0.3166], ["In", "2b", 0, 0, 0.5], ["In", "4d", 0, 0.5, 0.25], ["In", "8g", 0, 0.5, 0.1133]], "relaxed_in": "r²SCAN", "before_relaxation": {"source": "a calculated one from the Alexandria database", "space_group": "I4/mmm", "cell": {"a": 4.631, "c": 23.607}, "sites": [["Sr", "2a", 0, 0, 0], ["Pt", "4e", 0, 0, 0.3168], ["In", "2b", 0, 0, 0.5], ["In", "4d", 0, 0.5, 0.25], ["In", "8g", 0, 0.5, 0.1131]]}}, "values": {"formation_energy_eV_per_atom": -0.458, "energy_above_hull_meV_per_atom": 102, "cohesive_energy_eV_per_atom": 3.45, "band_gap_eV": 0.0, "states_at_fermi_level_per_eV_per_atom": 0.48, "unenhanced_sommerfeld_coefficient_mJ_per_K2_per_mol_of_atoms": 1.13, "density_g_per_cm3": 8.65, "volume_Å3_per_atom": 24.61, "magnetic_order": "none", "formation_energy_with_spin_orbit_eV_per_atom": -0.446, "band_gap_with_spin_orbit_eV": 0.0, "states_at_fermi_level_with_spin_orbit_per_eV_per_atom": 0.47, "dimensions_of_bonding": 3, "is_polar": false, "nearest_neighbours_Å": {"Pt–In": 2.77, "Sr–In": 3.25}, "neighbours": {"Sr": "12 In (4 at 3.25 and 8 at 3.50 Å) [cuboctahedron]", "Pt": "8 In (4 at 2.77 and 4 at 2.82 Å) [cube]", "In1": "4 Sr at 3.25 Å and 8 In at 3.50 Å [cuboctahedron]", "In2": "4 Pt at 2.77 Å and 6 In (2 at 3.18 and 4 at 3.25 Å)", "In3": "2 Pt at 2.82 Å (109° apart), 7 In (1 at 3.18, 4 at 3.25 and 2 at 3.50 Å) and 2 Sr at 3.50 Å"}, "lowest_mixture_of_other_formulas": [{"formula": "PtIn2", "space_group": "Fm-3m", "share_of_atoms": 0.45, "formation_energy_eV_per_atom": -0.608, "structure_is_from": "the Materials Project"}, {"formula": "SrPtIn4", "space_group": "Cmcm", "share_of_atoms": 0.3, "formation_energy_eV_per_atom": -0.616, "structure_is_from": "the Materials Project"}, {"formula": "SrIn4", "space_group": "I4/mmm", "share_of_atoms": 0.25, "formation_energy_eV_per_atom": -0.407, "structure_is_from": "the Materials Project"}], "energy_above_that_mixture_meV_per_atom": 102}, "notes_on_the_results": {"notes": ["No moments survive from a start with parallel spins."]}, "run_times": {"relaxation_and_ground_state": ["The learned potential PET-MAD, first guess at the structure, which DFT may not use (10 atoms): 10 s on 4 vCPUs (AMD EPYC).", "Our DFT code, r²SCAN single point, 4 runs (10 atoms): from 8 s (128 k-points, light settings) to 26 s (128 k-points, spin-polarised, light settings) on 4 vCPUs, summing to 57 s.", "Our DFT code, r²SCAN relaxation (10 atoms, 144 k-points, 4 steps): 12 s on 4 vCPUs (Intel Xeon).", "Our DFT code, r²SCAN single point with band energies (10 atoms, 243 k-points, bands at 87 k-points): 12 s on 16 vCPUs (Intel Xeon).", "Our DFT code, r²SCAN single point with density of states (10 atoms, 147 k-points, 1,176-point k-mesh for the density of states): 11 s on 16 vCPUs (Intel Xeon).", "Our DFT code, r²SCAN+SOC single point with density of states (10 atoms, 147 k-points, 1,176-point k-mesh for the density of states): 41 s on 16 vCPUs (Intel Xeon).", "Together these used 22 vCPU-minutes."]}}